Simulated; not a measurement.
{"formula": "MgNi4P2", "space_group": "R-3m", "property": "plasma frequency and Fermi velocity", "method": {"name": "r²SCAN", "program": "The DFT code and BoltzTraP2 26.3.1", "known_error": "In our tests on 28 metals, its plasma frequencies missed the measured ones by 13% in the median and were mostly too high, most of all in the magnets Fe and FeSn, at 1.7 and 2.6 times the measured."}, "notes": ["BoltzTraP2 interpolated the bands from 663 irreducible k-points. The sums over the Fermi surface are at 300 K, without spin–orbit coupling. The plasma frequency is Drude's, unscreened. All electrons are taken to have one mean free path λ, which isn't calculated. Correlations that make electrons heavier are left out."], "caution": "The crystal's structure or ground state is in some doubt; see the notes after the results.", "values": {"plasma_frequency_eV": 5.16, "rms_fermi_velocity_1e5_m_per_s": 4.83, "resistivity_times_mean_free_path_1e-16_ohm_m2": 9.77, "lowest_plasma_frequency_eV": 3.92, "highest_plasma_frequency_eV": 5.67, "resistivity_times_mean_free_path_along_best_axis_1e-16_ohm_m2": 8.67, "resistivity_times_mean_free_path_along_worst_axis_1e-16_ohm_m2": 13.1}, "structure": {"cell": {"a": 3.768, "c": 21.361}, "sites": [["Mg", "3a", 0, 0, 0], ["Ni", "6c", 0, 0, 0.1368], ["Ni", "6c", 0, 0, 0.4158], ["P", "6c", 0, 0, 0.2419]], "relaxed_in": "r²SCAN", "starting_structure": "a calculated one from the Alexandria database"}, "ground_state": {"method": "r²SCAN", "program": "dft", "energy_above_hull_meV_per_atom": 103, "magnetic_order": "none"}, "notes_on_the_results": {"notes": ["The plasma frequency is 5.67 eV in the ab plane and 3.92 along c, with a root mean square of 5.16. On their own k-mesh, these sums have 0.55 states per eV and atom at the Fermi level.", "The resistivity times λ is 8.67 × 10⁻¹⁶ Ω m² in the ab plane and 13.1 along c, with a harmonic mean of 9.77.", "The remaining notes are on the crystal's structure and ground state.", "The crystal lies 103 meV per atom above another structure of this formula, one from Alexandria in space group P4_2/mnm."]}, "run_times": {"this_property": ["r²SCAN single point with band energies, 2 runs (7 atoms, 578 k-points): 17 s (bands at 98 k-points) and 38 s (bands at 256 k-points) on 4 vCPUs (Intel Xeon).", "r²SCAN single point with band energies, 3 runs (7 atoms, 578 k-points): from 7 s (bands at 663 k-points) to 14 s (bands at 320 k-points) on 16 vCPUs, summing to 32 s.", "BoltzTraP2, band interpolation and Boltzmann transport, 3 runs (7 atoms, 5 bands): from 7 s (98 irreducible k-points) to 9 s (663 irreducible k-points) on 4 vCPUs (Intel Xeon), summing to 23 s.", "Together these used 14 vCPU-minutes."]}}